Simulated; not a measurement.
{"formula": "Fr2NbF6", "space_group": "C2/m", "property": "electric field gradients and quadrupole couplings", "method": {"name": "r²SCAN", "program": "dft", "known_error": "In our tests on 74 crystals, none a known magnet or with a U, 83 quadrupole couplings lay typically 10% from the measured ones, but small ones can be far off, and in four salts with nearly degenerate d orbitals Fe's Mössbauer splittings were mostly 1.6 to 3 times too large."}, "notes": ["The gradients are for atoms at rest. Vzz is the tensor's principal value of largest size. A coupling is the size of eQVzz/h, for the isotope's tabulated quadrupole moment Q (Stone, IAEA, INDC(NDS)-0833, 2021). A site's number counts its element's sites in the structure's order.", "We haven't compared a gradient at Fr with measurement, so the known error doesn't cover it.", "The gradients are those of the magnetic state, whose order, uneven filling of the orbitals or slight distortion can give a site a gradient or an asymmetry that the structure's symmetry forbids. Where it makes a site's atoms differ, the largest is given. An NQR line leaves out the hyperfine field of that order, which would split it.", "The values leave out spin–orbit coupling.", "The remaining notes are on the crystal's structure and ground state.", "Nearly all the compounds of Fr from which the hull is built are copies of like elements' compounds, so a missing competing phase is likelier than usual.", "r²SCAN can choose the wrong magnetic order, or give one to a crystal that really has none."], "caution": "Some of these results are doubtful; see the notes after them.", "structure": {"cell": {"a": 11.002, "b": 6.554, "c": 5.09, "beta": 90.78}, "sites": [["Fr", "4i", 0.3343, 0, 0.2987], ["Nb", "2a", 0, 0, 0], ["F", "4i", 0.1394, 0, 0.7665], ["F", "8j", 0.075, 0.227, 0.2119]], "relaxed_in": "r²SCAN", "starting_structure": "a guess, made by putting other elements into another crystal's structure, with its cell estimated from like compounds, by learned potentials and a fit to DFT's volumes"}, "values": {"sites": {"Fr": {"Vzz_1e21_V_per_m2": -4.13, "asymmetry": 0.6}, "Nb": {"Vzz_1e21_V_per_m2": 13.6, "asymmetry": 0.57, "Vzz_axis": "at 30° to its shortest bond (to F)", "isotope": "93Nb", "quadrupole_coupling_size_MHz": 105, "highest_NQR_line_MHz": 17.0}, "F1": {"Vzz_1e21_V_per_m2": 3.34, "asymmetry": 0.47}, "F2": {"Vzz_1e21_V_per_m2": 5.07, "asymmetry": 0.8}}}, "ground_state": {"method": "r²SCAN", "program": "dft", "energy_above_hull_meV_per_atom": 0, "magnetic_order": "ferromagnetic", "kind_of_order_is_decided_in_this_method": false}, "notes_on_the_results": {"notes": ["By Löwdin's projections, Nb's d orbitals hold 2.94 electrons, and dxy + dx²−y² − (dxz + dyz)/2 − dz² is +0.62, with z along the axis of Vzz. These counts move charge from anions to cations, so they compare only between sites with like neighbours, and to about 0.03 electron. A positive imbalance makes Vzz more positive, but uneven p orbitals, which aren't counted, often outweigh it.", "Where the asymmetry is near 1, Vzz's sign and axis say little.", "The remaining notes are on the crystal's structure and ground state.", "The crystal's relaxation began in space group P-3m1 with 9 atoms in the primitive cell, and didn't keep that symmetry.", "The magnetic order is undecided, since the lowest states are too close to rank with confidence.", "Without a U, the gap in r²SCAN of a compound with moments on an open d shell can be several times too narrow."]}, "run_times": {"this_property": ["r²SCAN single point with electric field gradients (9 atoms, 216 k-points, spin-polarised): 30 s on 16 vCPUs (Intel Xeon).", "r²SCAN single point (9 atoms, 216 k-points, spin-polarised): 27 s on 16 vCPUs (Intel Xeon).", "Together these used 15 vCPU-minutes."]}}